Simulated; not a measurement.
{"formula": "Ag2ZnAlSe4", "space_group": "I-4", "property": "optical response and colour of a metal", "method": {"name": "r²SCAN+rVV10", "program": "dft", "known_error": "In our tests on 21 metals, its reflectance near 633 nm missed the measured one by 4 percentage points in the median, but by 19 to 28 in copper, TiN and AuAl₂, and in an earlier test by 38 in VN."}, "notes": ["The spectrum is that of independent particles, without local fields or spin–orbit coupling. The free electrons' damping isn't calculated, but taken as 0.1 eV. The transitions between bands are smeared by 0.1 eV, and their lifetimes, which would smooth peaks and dips, are left out.", "A reflectance is a flat surface's at normal incidence, and the colour is that of its mirror reflection in daylight. They and ε are means over polarisations. The film is free-standing and has that mean ε, and the sunlight is AM1.5G. The sphere is far smaller than the wavelength, and a value for a range is a mean over photon energy.", "r²SCAN+rVV10 puts the filled d bands of Ag too high, so any transitions from them begin too low, in a true metal by some tenths of an eV.", "The lowest plasmon is taken as the first energy at which ε₁ rises through zero with an ε₂ under 2, or under 5 if that zero is sharp. The strongest peak of energy loss can lie far higher. Over 8 eV ε₁ often grazes zero, so the plasmon can be many eV wide, and another zero could have counted. Its energy hasn't been tested against measurement."], "structure": {"cell": {"a": 5.944, "c": 10.908}, "sites": [["Ag", "2a", 0, 0, 0], ["Ag", "2c", 0, 0.5, 0.25], ["Zn", "2b", 0, 0, 0.5], ["Al", "2d", 0, 0.5, 0.75], ["Se", "8g", 0.2225, 0.2538, 0.6264]], "relaxed_in": "r²SCAN+rVV10", "starting_structure": "a calculated one from the Alexandria database"}, "values": {"unscreened_plasma_energy_of_free_electrons_eV": 2.03, "least_unscreened_plasma_energy_over_polarisations_eV": 1.93, "polarisation_of_plasmon_and_onset": "none, as they are those of the mean ε", "lowest_plasmon_eV": 15.38, "interband_onset_eV": null, "reflectance_percent": {"450 nm": 17, "550 nm": 13, "633 nm": 11, "650 nm": 10}, "permittivity_at_633_nm": {"ε1": 3.7, "ε2": 0.89}, "interband_ε2": {"0.5 eV": 16, "0.75 eV": 5.1, "1 eV": 4.8, "1.25 eV": 5.0, "1.5 eV": 1.5, "2 eV": 0.84, "3 eV": 0.74, "5 eV": 7.4}, "colour_CIELAB": {"L*": 43, "a*": -1, "b*": -9, "C*": 9}, "sunlight_absorbed_by_an_opaque_piece_percent": 77, "daylight_through_a_10_nm_film_percent": 88, "width_of_hyperbolic_range_eV": 0.0, "absorption_of_a_small_sphere_in_water_um2_per_um3": {"400 to 700 nm": 2.8, "700 to 1350 nm": 14}, "mean_interband_ε2_from_800_to_2500_nm": 5.3}, "ground_state": {"method": "r²SCAN+rVV10", "program": "dft", "energy_above_hull_meV_per_atom": 71, "magnetic_order": "none"}, "notes_on_the_results": {"notes": ["The free electrons' plasma energy is 2.03 eV (2.1 across c and 1.9 along c). The mean ε₁ first rises through zero at 1.03 eV, but with an ε₂ of 5.1 that is too damped to count as a plasmon. The lowest zero that is sharp, or has little loss, is the plasmon at 15.38 eV. By axis, the lowest plasmons are: none under 8 eV (a zero at 0.95 eV is too damped) across c and 1.36 eV along c.", "Up to 8 eV, the mean ε₂ of the transitions between bands has a local peak of 8.3 at 5.6 eV. It is already over 1 at 0.3 eV, the lowest energy that is looked at, so no onset is given. But it falls under 1 higher up. Counting only energies below 5 eV, it stays there longest from 1.75 eV, and that stretch ends at 3.32 eV. A clear window, in which it stays under 1 just above the plasmon, is looked for only where the plasmon lies under 5 eV.", "Between 0.5 and 5 eV, a small sphere of it in water absorbs with its most prominent peak at 1.32 eV, where its cross-section for each volume is 26 μm² per μm³ and ε is −1.4 + 4.1i for the polarisation that absorbs most. The sphere's plasmon needs ε₁ near −3.5 and a small ε₂.", "From 7.15 eV to 7.75 eV, ε₁ is negative for one polarisation and positive for another, and that is the widest of several such stretches. But to count as hyperbolic it has to be larger in size than ε₂ in both, and no such range is 0.05 eV wide. Within that stretch it comes nearest at 7.28 eV, where ε is −0.28 + 6.6i across c and 0.87 + 6.8i along c."]}, "run_times": {"this_property": ["r²SCAN+rVV10 single point with independent-particle optics (8 atoms, 300 k-points, 150-point k-mesh for the optics, 113 bands, k·p interpolation between the k-points): 66 s on 4 vCPUs (AMD EPYC)."]}}